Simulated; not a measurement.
{"case": "S in place of Si at the interface of TiSi(010) on Si(110)", "method": "The results below are calculated by density functional theory, and not measured. Each follows the name of its functional. The learned potential PET-MAD relaxed 299 starting structures. From its lowest, undistorted sites and displacements of the best, r²SCAN in our DFT code (PAW, 500 eV, Gaussian smearing of 0.1 eV) relaxed 35 to 0.02 eV/Å on a shifted 3×3 k-mesh, and gave the listed sites' values on 6×5. The slab has a dipole correction. Its two ends are held, at the distance that PET-MAD's relaxation or else the clean cell gave, unless r²SCAN's stress across it was over 0.3 GPa and so reset that. HSE06, also in our DFT code, ran on the whole cell at r²SCAN's structures. Its value is its difference from r²SCAN on 4×3, added to r²SCAN's. Taking that on 3×3 instead moves the energies and shifts that are given by up to 0.01 eV. For 5 of HSE06's sites our DFT code warned that a state with a gap or unpaired electrons might lie lower, which wasn't pursued. Band edges are the bulk crystal's in the same functional, placed in the cell by the potential at its atoms. For the lower density, only each region's lowest site, and any undistorted rival of a distorted one, were relaxed again by r²SCAN in a wider cell, with spin where they had it and values on 3×3. The meshes leave a change of under about 0.03 eV between the densities unresolved. A site has spin only where a moment is given. Nothing has spin–orbit coupling.", "check_against_measurements": "This method failed its check against measurements: r²SCAN missed 14 segregation and partition energies at silicides and germanides by 0.46 eV (root mean square), against 0.28 eV for guessing zero, though nearly all of those rest on one study each and about half weren't at equilibrium. Its shifts at the lowest site missed 22 measured changes in the effective barrier, mostly at unknown densities of dopant, by 0.26 eV, against 0.29 eV for guessing no change, and had the right sign for only 11 of the 15 that were 0.1 eV or more. No measurement tested the segregation energy from the semiconductor's interior, which site is lowest, the barriers themselves, or any value in HSE06 or at the lower density.", "numerical_checks": "In 24 cases at contacts, r²SCAN single points in VASP came within 0.08 eV of our DFT code's for one segregation energy each and any shift, and a finer k-mesh moved those by up to 0.04 eV. A longer search found no lower site for that energy but for a form of Se in Si that only a dense sheet can take. A slab thinner by a fifth moved four dopants' energies at one contact by up to 0.07 eV from the semiconductor's interior and 0.13 eV from the metal's.", "limits": "This is one ordered interface at 0 K, with one dopant atom in each cell. It has no steps, dislocations, vacancies, clusters or second phases, which can dominate a real sample, and nothing tests whether so much of the dopant would dissolve.", "interface": "Calculated figures here are r²SCAN's, unless another method is named. TiSi (FeB type, space group Pnma, with a = 6.51, b = 3.63 and c = 4.99 Å before straining) is laid with its (010) face on Si(110), and its [1 0 −1] direction along the semiconductor's [0 0 1]. The semiconductor has r²SCAN's own lattice, and the contact is strained to fit it, by −0.2% along that direction and −2.8% across it, with a shear strain of 3.8%. That leaves it under a mean compression of 5.2 GPa, which a relaxed film lacks. That stress raises a dopant's energy inside the contact by about 0.16 eV for each 5 Å³ that it adds, and does the opposite for one that shrinks the crystal. This orientation was picked because it fits a small cell, and needn't be the one in which a real film grows. The Si ends in a plane of 6 Si. The next plane has 2 Si, and the one over it 4 Ti and 4 Si. At the interface, 2 Si lie off the contact's own sites, and are counted with it. The bonds from the semiconductor to the contact, up to 1.2 times the sum of the covalent radii, are 7 Si–Ti of 2.59 to 3.10 Å and 6 Si–Si of 2.33 to 2.62 Å. The slab has 29 Å of the semiconductor under 16 Å of the contact. The contact's far face is held on the strained crystal's sites, and is bare. The clean slab is calculated without spin, though r²SCAN would give that face moments of up to 0.3 μB an atom. Hydrogen closes every bond of the semiconductor's far face. The learned potential PET-MAD searched over where each crystal ends and how the two lie, with single atoms of Ti and Si added or removed, and r²SCAN relaxed 10 of its lowest structures. The lowest of those was taken. Short anneals with that potential then found no lower arrangement of the same atoms. The search may have missed a lower structure, and kept only abrupt ones, so any mixing or further reaction of the two crystals is left out. The structure wasn't compared with a measured one.", "definitions": "The segregation energy is that of the cell with S on the lowest site found at the interface, less that with it on the lowest found in one side's interior, both in place of Si. It is negative where the dopant prefers the interface, which reaches from about 4.8 Å under the boundary to 4.4 Å over it. The boundary is the height at which Si, below, meets TiSi. The energies in sites count from that lowest site at the interface. Every cell is neutral and has one dopant, so in an interior too the dopants form a sheet. Its carriers can pass to the other side, 1 to 2 nm away, so that reference isn't a bulk crystal's at a set Fermi level. The shift is the doped cell's barrier for electrons less the clean cell's, from the electrostatic potential at the deep atoms of each side, so that it includes any band bending in the first 1 to 2 nm. The barrier for holes changes by as much the other way. A barrier lies between the Fermi level and a band edge of bulk Si, and is negative where the Fermi level is in that band. S was also tried in place of Ti or as an interstitial, with DFT only where the potential put that near the lowest. Sites that replace different atoms are compared at the chemical potentials that the crystals Si and TiSi set.", "warnings": ["Some of these results are doubtful; see the notes after them."], "dopant_density_in_1e14_per_cm2": 1.59, "segregation_energy_eV": {"from the interior of Si": {"r2SCAN": -2.4, "HSE06": -2.62}, "from the interior of TiSi": {"r2SCAN": -0.95, "HSE06": -1.15}}, "electron_barrier_shift_eV": {"r2SCAN": -0.05, "HSE06": -0.05}, "lowest_site_at_the_interface": {"relaxed_in": "r2SCAN", "place": "the first atomic layer of Si", "sort": "in place of Si", "height_over_the_boundary_A": -0.5, "neighbours": "1 Si at 2.19 Å and 2 Ti at 2.61 to 2.73 Å", "replaces_atom": 85, "largest_move_of_another_atom_A": 1.0}, "partition_energy_eV": {"inside TiSi less inside Si": {"r2SCAN": -1.45, "HSE06": -1.47}}, "barriers_eV": {"r2SCAN": {"clean": {"for electrons": 0.29, "for holes": 0.49}, "doped": {"for electrons": 0.24, "for holes": 0.54}}, "HSE06": {"clean": {"for electrons": 0.42, "for holes": 0.73}, "doped": {"for electrons": 0.37, "for holes": 0.78}}}, "at_a_lower_density_in_r2SCAN": {"dopant_density_in_1e14_per_cm2": 0.8, "segregation_energy_eV": {"from the interior of Si": -2.5, "from the interior of TiSi": -1.03}, "electron_barrier_shift_eV": -0.01, "neighbours_at_the_interface": "1 Si at 2.17 Å and 2 Ti at 2.57 to 2.78 Å"}, "over_all_sorts_of_site_in_r2SCAN": {"lowest_sort": {"at the interface": "in place of Si", "inside Si": "as an interstitial", "inside TiSi": "in place of Si"}, "segregation_energy_eV": {"from the interior of Si": -2.32, "from the interior of TiSi": -0.95}, "electron_barrier_shift_eV": -0.05}, "sites": [{"relaxed_in": "r2SCAN", "place": "the interior of Si", "sort": "in place of Si", "height_over_the_boundary_A": -16.1, "neighbours": "4 Si at 2.42 to 2.48 Å", "replaces_atom": 57, "counts_as_the_interface": false, "energy_eV": {"r2SCAN": 2.4, "HSE06": 2.62}, "raises_the_upper_ends_levels_against_the_lowers_by_eV": {"r2SCAN": 0.34}}, {"relaxed_in": "r2SCAN", "place": "the interior of Si", "sort": "as an interstitial", "height_over_the_boundary_A": -15.6, "neighbours": "2 Si at 2.10 to 2.11 Å", "largest_move_of_another_atom_A": 0.6, "counts_as_the_interface": false, "energy_eV": {"r2SCAN": 2.32}, "raises_the_upper_ends_levels_against_the_lowers_by_eV": {"r2SCAN": -0.1}}, {"relaxed_in": "r2SCAN", "place": "the interior of Si", "sort": "as an interstitial", "height_over_the_boundary_A": -15.2, "neighbours": "2 Si at 2.10 to 2.11 Å", "largest_move_of_another_atom_A": 0.6, "counts_as_the_interface": false, "energy_eV": {"r2SCAN": 2.32}}, {"relaxed_in": "r2SCAN", "place": "the fifth atomic layer of Si", "sort": "in place of Si", "height_over_the_boundary_A": -8.4, "neighbours": "4 Si at 2.38 to 2.49 Å", "replaces_atom": 65, "counts_as_the_interface": false, "energy_eV": {"r2SCAN": 2.33}, "raises_the_upper_ends_levels_against_the_lowers_by_eV": {"r2SCAN": 0.28}}, {"relaxed_in": "r2SCAN", "place": "the third atomic layer of Si", "sort": "in place of Si", "height_over_the_boundary_A": -4.7, "neighbours": "3 Si at 2.30 to 2.35 Å", "replaces_atom": 97, "largest_move_of_another_atom_A": 0.8, "counts_as_the_interface": true, "energy_eV": {"r2SCAN": 1.77, "HSE06": 1.81}, "electron_barrier_shift_eV": {"r2SCAN": -0.28, "HSE06": -0.4}}, {"relaxed_in": "r2SCAN", "place": "the first atomic layer of Si", "sort": "in place of Si", "height_over_the_boundary_A": -0.9, "neighbours": "2 Si at 2.17 to 2.23 Å and 1 Ti at 2.92 Å", "replaces_atom": 85, "moved_off_that_site_A": 0.4, "counts_as_the_interface": true, "energy_eV": {"r2SCAN": 0.32}, "electron_barrier_shift_eV": {"r2SCAN": -0.18}}, {"relaxed_in": "r2SCAN", "place": "the first atomic layer of Si", "sort": "in place of Si", "height_over_the_boundary_A": -0.7, "neighbours": "2 Si at 2.20 to 2.41 Å and 2 Ti at 2.77 to 3.23 Å", "replaces_atom": 85, "largest_move_of_another_atom_A": 1.0, "counts_as_the_interface": true, "energy_eV": {"r2SCAN": 0.03, "HSE06": 0.02}, "electron_barrier_shift_eV": {"r2SCAN": -0.07, "HSE06": -0.07}}, {"relaxed_in": "r2SCAN", "place": "the first atomic layer of Si", "sort": "in place of Si", "height_over_the_boundary_A": -0.7, "neighbours": "2 Si at 2.21 to 2.28 Å and 2 Ti at 2.67 to 2.71 Å", "replaces_atom": 86, "moved_off_that_site_A": 1.0, "counts_as_the_interface": true, "energy_eV": {"r2SCAN": 0.27}, "electron_barrier_shift_eV": {"r2SCAN": -0.07}}, {"relaxed_in": "r2SCAN", "place": "the first atomic layer of Si", "sort": "in place of Si", "height_over_the_boundary_A": -0.5, "neighbours": "1 Si at 2.19 Å and 2 Ti at 2.61 to 2.73 Å", "replaces_atom": 85, "largest_move_of_another_atom_A": 1.0, "counts_as_the_interface": true, "energy_eV": {"r2SCAN": 0.0, "HSE06": 0.0}, "electron_barrier_shift_eV": {"r2SCAN": -0.05, "HSE06": -0.05}}, {"relaxed_in": "r2SCAN", "place": "the second atomic layer of TiSi", "sort": "in place of Si", "height_over_the_boundary_A": 1.9, "neighbours": "1 Si at 2.35 Å and 5 Ti at 2.37 to 2.56 Å", "replaces_atom": 121, "counts_as_the_interface": true, "energy_eV": {"r2SCAN": 0.4}, "electron_barrier_shift_eV": {"r2SCAN": 0.02}}, {"relaxed_in": "r2SCAN", "place": "the interior of TiSi", "sort": "in place of Si", "height_over_the_boundary_A": 7.1, "neighbours": "7 Ti at 2.41 to 2.65 Å and 2 Si at 2.52 to 2.54 Å", "replaces_atom": 134, "counts_as_the_interface": false, "energy_eV": {"r2SCAN": 0.95, "HSE06": 1.15}}], "change_in_an_electrons_potential_energy": {"about": "In r²SCAN, with the dopant on that lowest site: the median over the other atoms in slices of 4 Å, against the deep atoms of Si.", "height_over_the_boundary_A": [-30, -27, -23, -18, -13, -9, -6, -2, 2, 6, 10, 14, 16], "eV": [0.0, 0.0, 0.0, 0.0, 0.0, 0.0, 0.01, 0.07, 0.06, 0.05, 0.05, 0.05, 0.05]}, "structures": {"about": "Cartesian positions in Å, both relaxed in r²SCAN. The doped one has the lowest site at the interface, and began with the dopant displaced on a site that was already among the lowest. Atoms count from 1.", "cell": [[3.8496, 5.4442, 0.0], [-7.6993, 5.4442, 0.0], [0.0, 0.0, 60.0668]], "boundary_z": 37.27, "held_atoms": [1, 2, 3, 4, 13, 14, 15, 16, 25, 26, 27, 28, 37, 38, 39, 40, 41, 42, 149, 150, 151, 152, 153, 154, 155, 156, 169, 170, 171, 172, 173, 174, 175, 176], "clean": ["Si -3.870 5.435 7.718", "Si -1.946 6.774 7.718", "Si -1.946 8.147 9.627", "Si -3.870 4.062 9.627", "Si -3.870 5.424 11.549", "Si -1.945 6.785 11.549", "Si -1.944 8.146 13.472", "Si -3.869 4.063 13.472", "Si -3.868 5.424 15.397", "Si -1.943 6.785 15.397", "Si -1.943 8.146 17.322", "Si -3.867 4.063 17.322", "Si 3.829 5.435 7.717", "Si -5.795 6.774 7.717", "Si 1.904 2.703 9.626", "Si -3.870 9.506 9.626", "Si 3.830 5.424 11.548", "Si -5.794 6.785 11.548", "Si 1.905 2.702 13.471", "Si -3.869 9.507 13.471", "Si 3.831 5.424 15.395", "Si -5.793 6.785 15.395", "Si 1.907 2.702 17.319", "Si -3.867 9.507 17.320", "Si -0.021 5.435 7.717", "Si 1.904 6.774 7.717", "Si -1.946 2.703 9.626", "Si -0.021 4.062 9.626", "Si -0.020 5.424 11.549", "Si 1.905 6.785 11.548", "Si -1.944 2.702 13.472", "Si -0.019 4.063 13.472", "Si -0.019 5.424 15.397", "Si 1.906 6.785 15.396", "Si -1.943 2.702 17.321", "Si -0.018 4.063 17.322", "H -3.870 4.567 6.501", "H -1.946 7.642 6.501", "H -3.870 10.011 6.500", "H -5.794 7.641 6.500", "H -0.020 4.567 6.501", "H -1.945 2.198 6.501", "Si -3.867 5.424 19.248", "Si -1.942 6.785 19.248", "Si -1.942 8.145 21.174", "Si -3.866 4.063 21.173", "Si -3.866 5.423 23.099", "Si -1.941 6.785 23.100", "Si -1.941 8.144 25.027", "Si -3.866 4.062 25.026", "Si -3.866 5.420 26.955", "Si -1.942 6.783 26.956", "Si -1.943 8.137 28.888", "Si -3.867 4.055 28.883", "Si 3.833 5.424 19.244", "Si -5.791 6.786 19.243", "Si 1.909 2.703 21.166", "Si -3.866 9.508 21.168", "Si 3.835 5.425 23.091", "Si -5.789 6.786 23.088", "Si 1.911 2.705 25.009", "Si -3.863 9.509 25.014", "Si 3.839 5.428 26.936", "Si -5.786 6.789 26.928", "Si 1.916 2.714 28.841", "Si -3.856 9.514 28.859", "Si -0.017 5.424 19.247", "Si 1.908 6.785 19.245", "Si -1.942 2.702 21.169", "Si -0.017 4.063 21.172", "Si -0.016 5.424 23.098", "Si 1.909 6.785 23.093", "Si -1.941 2.702 25.017", "Si -0.016 4.064 25.024", "Si -0.016 5.424 26.952", "Si 1.911 6.784 26.940", "Si -1.939 2.699 28.863", "Si -0.016 4.065 28.880", "Si -3.873 5.412 30.814", "Si -1.949 6.777 30.822", "Si -1.957 8.107 32.773", "Si -3.889 4.034 32.742", "Si -3.887 5.393 34.677", "Si -1.949 6.738 34.726", "Si -2.080 7.944 36.746", "Si -4.039 3.983 36.582", "Si -3.848 10.880 30.779", "Si -5.777 6.797 30.752", "Si 1.938 2.745 32.643", "Si -3.837 9.536 32.710", "Si 0.026 0.054 34.607", "Si -5.761 6.829 34.536", "Si 2.049 2.935 36.284", "Si -3.714 9.740 36.615", "Si -0.017 5.426 30.813", "Si 1.913 6.780 30.781", "Si -1.945 2.708 32.690", "Si -0.016 4.061 32.741", "Si -0.009 5.392 34.701", "Si 1.890 6.778 34.590", "Si -2.051 2.660 36.531", "Si -0.061 4.017 36.655", "Ti 1.283 3.524 38.951", "Ti -7.450 5.613 38.976", "Si -0.340 5.495 38.693", "Si -1.035 2.499 38.875", "Ti -1.170 4.171 40.784", "Ti 1.240 3.502 42.593", "Ti -7.474 5.580 42.590", "Ti 1.639 6.272 40.656", "Si 0.246 1.966 40.794", "Si -0.033 5.640 42.552", "Si -1.223 2.342 42.585", "Si -4.755 9.577 40.792", "Ti -1.151 4.175 44.399", "Ti 1.645 6.260 44.406", "Si 0.252 1.948 44.417", "Si -4.762 9.583 44.425", "Ti -2.688 6.306 38.860", "Ti -3.601 2.720 38.799", "Si -3.770 8.521 38.936", "Si -5.036 4.799 38.818", "Ti -5.006 6.885 40.763", "Ti -2.602 6.204 42.540", "Ti -3.651 2.860 42.541", "Ti -2.185 8.980 40.799", "Si -3.597 4.656 40.682", "Si -3.902 8.329 42.608", "Si -5.032 5.088 42.573", "Si -0.919 6.832 40.683", "Ti -5.015 6.884 44.422", "Ti -2.191 8.996 44.403", "Si -3.590 4.670 44.398", "Si -0.912 6.859 44.396", "Si -5.215 6.891 38.025", "Si 1.828 6.035 37.887", "Ti 1.243 3.489 46.245", "Ti -7.487 5.585 46.249", "Si -0.045 5.621 46.237", "Si -1.210 2.359 46.239", "Ti -1.163 4.175 48.072", "Ti 1.244 3.483 49.911", "Ti -7.496 5.581 49.913", "Ti 1.651 6.263 48.072", "Si 0.250 1.952 48.071", "Si -0.045 5.618 49.897", "Si -1.207 2.355 49.897", "Si -4.760 9.579 48.072", "Ti -1.162 4.168 51.736", "Ti 1.244 3.487 53.567", "Ti -7.494 5.583 53.567", "Ti 1.649 6.264 51.736", "Si 0.251 1.951 51.736", "Si -0.045 5.616 53.567", "Si -1.208 2.355 53.567", "Si -4.762 9.579 51.736", "Ti -2.606 6.205 46.234", "Ti -3.646 2.857 46.238", "Si -3.887 8.338 46.244", "Si -5.050 5.076 46.240", "Ti -5.014 6.892 48.073", "Ti -2.607 6.204 49.912", "Ti -3.648 2.858 49.912", "Ti -2.193 8.986 48.073", "Si -3.598 4.673 48.069", "Si -3.894 8.339 49.897", "Si -5.054 5.077 49.898", "Si -0.912 6.856 48.069", "Ti -5.011 6.890 51.736", "Ti -2.606 6.209 53.567", "Ti -3.645 2.861 53.567", "Ti -2.201 8.986 51.736", "Si -3.599 4.673 51.736", "Si -3.894 8.338 53.567", "Si -5.058 5.077 53.567", "Si -0.912 6.857 51.736"], "doped": ["Si -3.870 5.435 7.779", "Si -1.946 6.774 7.779", "Si -1.946 8.147 9.687", "Si -3.870 4.062 9.687", "Si -3.863 5.430 11.609", "Si -1.939 6.792 11.613", "Si -1.933 8.160 13.535", "Si -3.858 4.078 13.537", "Si -3.853 5.445 15.460", "Si -1.927 6.807 15.463", "Si -1.922 8.175 17.387", "Si -3.847 4.092 17.389", "Si 3.829 5.435 7.778", "Si -5.795 6.774 7.778", "Si 1.904 2.703 9.687", "Si -3.870 9.506 9.687", "Si 3.836 5.431 11.608", "Si -5.788 6.792 11.612", "Si 1.916 2.716 13.533", "Si -3.858 9.522 13.535", "Si 3.847 5.445 15.458", "Si -5.777 6.807 15.460", "Si 1.928 2.731 17.382", "Si -3.847 9.537 17.386", "Si -0.021 5.435 7.778", "Si 1.904 6.774 7.778", "Si -1.946 2.703 9.687", "Si -0.021 4.062 9.687", "Si -0.014 5.431 11.608", "Si 1.911 6.792 11.612", "Si -1.933 2.716 13.533", "Si -0.008 4.078 13.535", "Si -0.003 5.445 15.458", "Si 1.922 6.807 15.460", "Si -1.922 2.730 17.383", "Si 0.003 4.092 17.386", "H -3.870 4.567 6.562", "H -1.946 7.642 6.562", "H -3.870 10.011 6.561", "H -5.794 7.641 6.561", "H -0.020 4.567 6.562", "H -1.945 2.198 6.562", "Si -3.842 5.460 19.313", "Si -1.916 6.822 19.317", "Si -1.911 8.189 21.243", "Si -3.836 4.107 21.243", "Si -3.831 5.474 23.169", "Si -1.905 6.837 23.175", "Si -1.900 8.203 25.104", "Si -3.824 4.122 25.101", "Si -3.819 5.487 27.030", "Si -1.895 6.853 27.041", "Si -1.888 8.215 28.978", "Si -3.811 4.135 28.965", "Si 3.858 5.460 19.308", "Si -5.766 6.822 19.309", "Si 1.939 2.746 21.231", "Si -3.835 9.551 21.236", "Si 3.870 5.475 23.158", "Si -5.755 6.837 23.156", "Si 1.950 2.761 25.075", "Si -3.823 9.566 25.086", "Si 3.883 5.490 27.006", "Si -5.742 6.852 26.998", "Si 1.961 2.784 28.907", "Si -3.808 9.581 28.935", "Si 0.008 5.460 19.309", "Si 1.933 6.821 19.310", "Si -1.912 2.745 21.231", "Si 0.013 4.107 21.237", "Si 0.018 5.474 23.161", "Si 1.944 6.835 23.157", "Si -1.901 2.758 25.077", "Si 0.023 4.120 25.088", "Si 0.026 5.488 27.012", "Si 1.954 6.846 26.999", "Si -1.891 2.767 28.915", "Si 0.028 4.135 28.938", "Si -3.812 5.508 30.893", "Si -1.886 6.870 30.928", "Si -1.869 8.221 32.890", "Si -3.814 4.156 32.831", "Si -3.805 5.495 34.784", "Si -1.844 6.811 34.819", "S -1.836 7.801 36.771", "Si -3.312 4.702 36.954", "Si -3.796 10.947 30.856", "Si -5.728 6.868 30.816", "Si 1.985 2.812 32.703", "Si -3.788 9.598 32.790", "Si 0.048 0.155 34.648", "Si -5.702 6.882 34.584", "Si 1.992 2.932 36.367", "Si -4.124 10.057 36.753", "Si 0.031 5.500 30.867", "Si 1.962 6.848 30.827", "Si -1.907 2.798 32.711", "Si 0.034 4.125 32.779", "Si 0.060 5.436 34.738", "Si 1.920 6.868 34.590", "Si -2.041 2.730 36.524", "Si -0.076 4.036 36.676", "Ti 1.240 3.482 39.027", "Ti -7.435 5.628 39.056", "Si -0.322 5.445 38.720", "Si -1.076 2.469 38.859", "Ti -1.182 4.161 40.796", "Ti 1.228 3.487 42.604", "Ti -7.477 5.568 42.587", "Ti 1.629 6.237 40.639", "Si 0.222 1.963 40.822", "Si -0.039 5.633 42.551", "Si -1.245 2.324 42.589", "Si -4.761 9.554 40.804", "Ti -1.157 4.163 44.393", "Ti 1.638 6.244 44.407", "Si 0.243 1.936 44.419", "Si -4.764 9.569 44.422", "Ti -2.647 6.349 38.780", "Ti -3.700 2.634 38.628", "Si -3.809 8.551 38.902", "Si -5.080 4.726 38.769", "Ti -5.031 6.855 40.752", "Ti -2.605 6.185 42.529", "Ti -3.665 2.844 42.543", "Ti -2.199 8.950 40.774", "Si -3.615 4.634 40.647", "Si -3.904 8.305 42.601", "Si -5.036 5.064 42.560", "Si -0.907 6.820 40.667", "Ti -5.025 6.869 44.412", "Ti -2.198 8.981 44.397", "Si -3.597 4.660 44.391", "Si -0.923 6.844 44.393", "Si -5.214 6.876 38.064", "Si 1.820 5.994 37.874", "Ti 1.238 3.481 46.246", "Ti -7.490 5.575 46.247", "Si -0.050 5.612 46.236", "Si -1.215 2.349 46.237", "Ti -1.168 4.168 48.069", "Ti 1.242 3.481 49.911", "Ti -7.496 5.579 49.914", "Ti 1.648 6.255 48.071", "Si 0.246 1.946 48.070", "Si -0.047 5.615 49.896", "Si -1.208 2.352 49.896", "Si -4.762 9.573 48.070", "Ti -1.162 4.168 51.736", "Ti 1.244 3.487 53.567", "Ti -7.494 5.583 53.567", "Ti 1.649 6.264 51.736", "Si 0.251 1.951 51.736", "Si -0.045 5.616 53.567", "Si -1.208 2.355 53.567", "Si -4.762 9.579 51.736", "Ti -2.612 6.195 46.234", "Ti -3.651 2.849 46.232", "Si -3.893 8.327 46.240", "Si -5.055 5.067 46.236", "Ti -5.019 6.884 48.071", "Ti -2.609 6.201 49.911", "Ti -3.650 2.855 49.909", "Ti -2.196 8.979 48.069", "Si -3.603 4.666 48.067", "Si -3.895 8.336 49.896", "Si -5.056 5.073 49.897", "Si -0.916 6.849 48.067", "Ti -5.011 6.890 51.736", "Ti -2.606 6.209 53.567", "Ti -3.645 2.861 53.567", "Ti -2.201 8.986 51.736", "Si -3.598 4.673 51.736", "Si -3.894 8.338 53.567", "Si -5.058 5.077 53.567", "Si -0.912 6.857 51.736"]}, "notes_on_the_results": {"warnings": ["On some of the other sites r²SCAN's Fermi level reaches a band edge, which limits their shifts.", "In r²SCAN the fit leaves TiSi under a mean pressure of 5.2 GPa, which can move a misfitting dopant's energy there by tenths of an eV from a relaxed film's."]}, "run_times": ["r²SCAN relaxation in our DFT code, 43 runs (176 to 177 atoms): 287 to 638 s each on 16 vCPUs (AMD EPYC).", "search of the dopant's sites with the learned potential PET-MAD (176 atoms): 608 s on 16 vCPUs (Intel Xeon).", "r²SCAN single point in our DFT code, 31 runs (2 to 177 atoms): 3 to 811 s each on 16 vCPUs (AMD EPYC).", "HSE06 single point in our DFT code, 12 runs (176 atoms): 308 to 471 s each on 32 vCPUs (AMD EPYC).", "r²SCAN relaxation in our DFT code, 5 runs (352 atoms): 322 to 552 s each on 32 vCPUs (AMD EPYC, Intel Xeon).", "r²SCAN single point in our DFT code, 5 runs (352 atoms): 238 to 469 s each on 32 vCPUs (AMD EPYC).", "r²SCAN band edges of a bulk crystal in our DFT code, 2 runs (2 atoms): 5 s each on 16 vCPUs (AMD EPYC).", "HSE06 band edges of a bulk crystal in our DFT code (2 atoms): 7 s on 16 vCPUs (AMD EPYC)."]}